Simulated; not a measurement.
{"formula": "C10H10Br2Cl4CuN2", "space_group": "P-1", "property": "magnetic ground state among collinear orders", "method": {"name": "r²SCAN+rVV10", "program": "dft", "known_error": "On insulators without a U in our tests, it told rightly whether a magnet has a net moment or is an antiferromagnet in 124 of 135, missed measured ordered moments by 0.4 μB on average, and gave an order to 9 of 22 that really have none. Its competing phases and elements may have used any of our builds. Put on one zero, their energies agreed within 0.13 meV per atom in nine of ten, but about one magnetic run in fifty ended in another state."}, "notes": ["The moments are spins alone, and a site's is that within a sphere whose radius is about 0.4 of its atom's shortest bond.", "A label such as Cl1 counts that element's sites, in the structure's order.", "r²SCAN binds monovalent Cu in halides too weakly against divalent Cu and the metal, by 0.3 to 0.5 eV for each Cu atom in our tests against measurement. So it makes the real CuCl, CuBr and CuI unstable, and halides with less Cu too stable.", "This is the lowest state found from 17 collinear starts.", "Without a U, the gap in r²SCAN+rVV10 of a compound with moments on an open d shell can be several times too narrow."], "caution": "Some of these results are doubtful; see the notes after them.", "values": {"magnetic_order": "ferromagnetic", "kind_of_order_is_decided_in_this_method": false, "net_moment_μB_per_formula_unit": 1.0, "magnetisation_T": 0.03, "site_moments_μB": {"Cu": 0.57, "Cl1": 0.06, "Cl2": 0.07, "Cl3": 0.08, "Cl4": 0.09}}, "structure": {"cell": {"a": 7.316, "b": 7.548, "c": 15.337, "alpha": 83.59, "beta": 80.28, "gamma": 70.03}, "sites": [["N", "2i", 0.0164, 0.2158, 0.024], ["N", "2i", 0.1433, 0.3892, 0.3512], ["H", "2i", 0.0876, 0.2661, 0.9681], ["H", "2i", 0.0868, 0.4085, 0.2921], ["H", "2i", 0.1027, 0.1295, 0.3786], ["H", "2i", 0.1305, 0.9148, 0.1972], ["H", "2i", 0.1912, 0.6454, 0.3245], ["H", "2i", 0.2402, 0.9759, 0.7694], ["H", "2i", 0.2558, 0.6159, 0.009], ["H", "2i", 0.285, 0.0494, 0.0599], ["H", "2i", 0.3136, 0.6248, 0.4699], ["H", "2i", 0.3337, 0.3378, 0.5717], ["Cu", "2i", 0.329, 0.3635, 0.7777], ["C", "2i", 0.0386, 0.0174, 0.154], ["C", "2i", 0.1276, 0.0898, 0.0788], ["C", "2i", 0.1517, 0.232, 0.4028], ["C", "2i", 0.1651, 0.9214, 0.8276], ["C", "2i", 0.1805, 0.7189, 0.9608], ["C", "2i", 0.1999, 0.5276, 0.3726], ["C", "2i", 0.2208, 0.2122, 0.4829], ["C", "2i", 0.2741, 0.787, 0.8855], ["C", "2i", 0.2681, 0.5127, 0.4526], ["C", "2i", 0.279, 0.3532, 0.5088], ["Br", "2i", 0.2358, 0.9929, 0.557], ["Br", "2i", 0.4515, 0.3106, 0.1388], ["Cl", "2i", -0.0004, 0.5547, 0.1699], ["Cl", "2i", 0.2928, 0.6098, 0.678], ["Cl", "2i", 0.4154, 0.2404, 0.9097], ["Cl", "2i", 0.4356, 0.8508, 0.3047]], "relaxed_in": "r²SCAN+rVV10", "starting_structure": "a measured one from the Crystallography Open Database"}, "ground_state": {"method": "r²SCAN+rVV10", "program": "dft", "energy_above_hull_meV_per_atom": 218}, "notes_on_the_results": {"notes": ["The magnetic order is undecided, since the lowest states are too close to rank with confidence. One of them has opposed spins and no net moment, and the values are for another. The spins lie 7.3 Å or more apart and hardly couple, so they would be paramagnetic at all but the lowest temperatures."]}}